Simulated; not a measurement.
{"formula": "Sc4FeZn3", "space_group": "P4/mmm", "property": "relaxed structure and formation energy", "method": {"name": "r²SCAN", "program": "dft", "known_error": "On magnetic metals in our tests, it missed measured formation enthalpies by 0.08 eV per atom and volumes by 2% on average. Its competing phases and elements may have used any of our builds. Put on one zero, their energies agreed within 0.13 meV per atom in nine of ten, but about one magnetic run in fifty ended in another state."}, "notes": ["A learned potential took the relaxation's first steps, and DFT finished it. No distortion of lower symmetry was looked for, except any that an order of spins or orbitals brings, so the crystal may be unstable against one.", "The hull is built from a list of measured and predicted phases of these elements, in the same method. Most of those were relaxed by a learned potential and then loosely by DFT, which in a few left the potential's cell as it was.", "In our tests the cohesive energies of 22 transition metals missed by 0.4 eV per atom on average, and a compound carries its elements' errors in proportion.", "The states at the Fermi level are averaged over about 0.1 eV.", "A label such as Sc1 counts that element's sites, in the structure's order.", "The formation energy is relative to hcp Sc (ferromagnetic in r²SCAN, unlike the real metal; the moments lower that metal by about 40 meV per Sc atom), ferromagnetic bcc Fe and hcp Zn.", "Our list of phases has no other structure of this formula, so none was compared.", "r²SCAN puts the magnetic metals Cr, Fe and Co too low in energy beside many of their compounds, so one that has been made can seem unstable, most of all where that element is among its competing phases. In our tests, the formation energies of CoSb, Co₂P, Zr₂Co, HfCo₂, FeGe, FeSi and Cr₃Si lay about 0.1 to 0.2 eV per atom above measured ones, but those of Pt's alloys with Cr or Fe (CrPt₃, FePt, FePt₃ and Fe₃Pt) lay about as far below.", "r²SCAN can give a metal moments that are too large, or that the real one lacks, and can choose the wrong order."], "caution": "Some of these results are doubtful; see the notes after them.", "structure": {"cell": {"a": 3.293, "c": 13.317}, "sites": [["Sc", "2g", 0, 0, 0.116], ["Sc", "2g", 0, 0, 0.3735], ["Fe", "1c", 0.5, 0.5, 0], ["Zn", "1d", 0.5, 0.5, 0.5], ["Zn", "2h", 0.5, 0.5, 0.2458]], "relaxed_in": "r²SCAN", "before_relaxation": {"source": "a calculated one from the Alexandria database", "space_group": "P4/mmm", "cell": {"a": 3.242, "c": 13.6}, "sites": [["Sc", "2g", 0, 0, 0.1081], ["Sc", "2g", 0, 0, 0.3722], ["Fe", "1c", 0.5, 0.5, 0], ["Zn", "1d", 0.5, 0.5, 0.5], ["Zn", "2h", 0.5, 0.5, 0.2422]]}}, "values": {"formation_energy_eV_per_atom": -0.29, "energy_above_hull_meV_per_atom": 51, "cohesive_energy_eV_per_atom": 3.44, "band_gap_eV": 0.0, "states_at_fermi_level_per_eV_per_atom": 0.87, "unenhanced_sommerfeld_coefficient_mJ_per_K2_per_mol_of_atoms": 2.04, "density_g_per_cm3": 4.97, "volume_Å3_per_atom": 18.05, "magnetic_order": "ferromagnetic", "kind_of_order_is_decided_in_this_method": false, "net_moment_μB_per_formula_unit": 0.87, "dimensions_of_bonding": 3, "is_polar": false, "nearest_neighbours_Å": {"Sc–Fe": 2.79, "Sc–Zn": 2.87}, "neighbours": {"Sc1": "4 Fe at 2.79 Å, 4 Zn at 2.90 Å and 6 Sc (1 at 3.09, 4 at 3.29 and 1 at 3.43 Å)", "Sc2": "8 Zn (4 at 2.87 and 4 at 2.88 Å) and 6 Sc (4 at 3.29, 1 at 3.37 and 1 at 3.43 Å)", "Fe": "8 Sc at 2.79 Å and 2 Zn at 3.27 Å", "Zn1": "8 Sc at 2.87 Å and 6 Zn (4 at 3.29 and 2 at 3.39 Å)", "Zn2": "8 Sc (4 at 2.88 and 4 at 2.90 Å), 1 Fe at 3.27 Å and 5 Zn (4 at 3.29 and 1 at 3.39 Å)"}, "shortest_distances_of_other_pairs_Å": {"Fe–Fe": 3.29}, "lowest_mixture_of_other_formulas": [{"formula": "ScZn", "space_group": "Pm-3m", "share_of_atoms": 0.625, "formation_energy_eV_per_atom": -0.407, "structure_is_from": "the Materials Project"}, {"formula": "ScFe2", "space_group": "Fd-3m", "share_of_atoms": 0.188, "formation_energy_eV_per_atom": -0.164, "structure_is_from": "the Materials Project"}, {"formula": "Sc2Zn", "space_group": "Pnma", "share_of_atoms": 0.188, "formation_energy_eV_per_atom": -0.295, "structure_is_from": "OQMD"}], "energy_above_that_mixture_meV_per_atom": 51}, "notes_on_the_results": {"notes": ["The magnetic order is undecided, since the lowest states are too close to rank with confidence."]}, "run_times": {"relaxation_and_ground_state": ["The learned potential PET-OMat, first guess at the structure, which DFT may not use (8 atoms): 11 s on 4 vCPUs (AMD EPYC).", "r²SCAN single point, 2 runs (8 atoms, spin-polarised): 13 s (64 k-points) and 40 s (256 k-points, light settings) on 4 vCPUs (AMD EPYC).", "r²SCAN single point (16 atoms, 324 k-points, spin-polarised): 3.4 min on 16 vCPUs (AMD EPYC).", "r²SCAN relaxation, 2 runs (spin-polarised): 17 s (8 atoms, 256 k-points, 6 steps) and 27 s (16 atoms, 338 k-points, 4 steps) on 16 vCPUs (AMD EPYC).", "r²SCAN relaxation (8 atoms, 256 k-points, 5 steps): 21 s on 4 vCPUs (AMD EPYC).", "r²SCAN single point, 8 runs: from 10 s (8 atoms, 256 k-points, light settings) to 42 s (8 atoms, 676 k-points, spin-polarised) on 4 vCPUs (AMD EPYC), summing to 3.5 min.", "r²SCAN single point, 6 runs (spin-polarised): from 15 s (16 atoms, 128 k-points, light settings) to 1.7 min (32 atoms, 64 k-points, light settings) on 16 vCPUs (AMD EPYC), summing to 3.6 min.", "r²SCAN relaxation (16 atoms, 324 k-points, spin-polarised, 4 steps): 9.7 min on 16 vCPUs (AMD EPYC).", "r²SCAN single point with band energies (8 atoms, 676 k-points, bands at 169 k-points, spin-polarised): 18 s on 16 vCPUs (AMD EPYC).", "Together these used 5.0 vCPU-hours."]}}